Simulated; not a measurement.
{"formula": "Tb2Rh3Ge5", "space_group": "Ibam", "property": "relaxed structure and formation energy", "method": {"name": "r²SCAN", "program": "our DFT code", "known_error": "On compounds of trivalent lanthanides with 4f in the core in our tests, it missed measured volumes by 1.5% and five formation enthalpies by 0.1 eV per atom on average. Its competing phases and elements may have used any of our builds. Put on one zero, their energies agreed within 0.13 meV per atom in nine of ten, but about one magnetic run in fifty ended in another state."}, "notes": ["A learned potential took the relaxation's first steps, and DFT finished it. No distortion of lower symmetry was looked for, except any that an order of spins or orbitals brings, so the crystal may be unstable against one.", "The hull is built from a list of measured and predicted phases of these elements, in the same method. Most of those were relaxed by a learned potential and then loosely by DFT, which in a few left the potential's cell as it was.", "The states at the Fermi level are averaged over about 0.1 eV.", "A label such as Rh1 counts that element's sites, in the structure's order.", "The formation energy is relative to hcp Tb (taken without spin, though weak 5d moments would lower that metal by about 20 meV per atom in r²SCAN with 4f frozen), fcc Rh and diamond Ge.", "Tb is calculated as trivalent, with its 4f electrons held in the core, so their moment and levels are left out. Its PAW file is pslibrary's, regenerated with an added f projector that was set by agreement with VASP.", "Holding 4f in the core leaves false steps in formation energy from one lanthanide to the next. The energy above the hull mostly cancels these steps. A frozen 4f shell overstates the lanthanides' contraction."], "caution": "Some of these results are doubtful; see the notes after them.", "values": {"formation_energy_eV_per_atom": -0.853, "energy_above_hull_meV_per_atom": 0, "band_gap_eV": 0.0, "states_at_fermi_level_per_eV_per_atom": 0.46, "unenhanced_sommerfeld_coefficient_mJ_per_K2_per_mol_of_atoms": 1.08, "density_g_per_cm3": 9.27, "volume_Å3_per_atom": 17.72, "magnetic_order_without_4f_moments": "ferromagnetic", "kind_of_order_is_decided_in_this_method": false, "net_moment_without_4f_moments_μB_per_formula_unit": 0.1, "dimensions_of_bonding": 3, "is_polar": false, "nearest_neighbours_Å": {"Rh–Ge": 2.37, "Tb–Ge": 2.96}, "neighbours": {"Tb": "10 Ge at 2.96 to 3.27 Å and 4 Rh (1 at 3.13, 2 at 3.22 and 1 at 3.38 Å)", "Rh1": "6 Ge (4 at 2.50 and 2 at 2.62 Å) and 2 Rh at 2.97 Å", "Rh2": "5 Ge (1 at 2.37, 2 at 2.45 and 2 at 2.49 Å) and 4 Tb (1 at 3.13, 2 at 3.22 and 1 at 3.38 Å)", "Ge1": "4 Rh at 2.49 Å, 2 Ge at 2.97 Å and 4 Tb at 3.17 Å", "Ge2": "3 Rh (2 at 2.45 and 1 at 2.62 Å), 2 Ge at 2.65 Å and 4 Tb (2 at 3.24 and 2 at 3.27 Å) [2 more Ge at 2.97 Å]", "Ge3": "3 Rh (1 at 2.37 and 2 at 2.50 Å), 2 Ge at 2.65 Å and 4 Tb (1 at 2.96, 2 at 3.19 and 1 at 3.25 Å)"}, "lowest_mixture_of_other_formulas": [{"formula": "TbRh2Ge2", "space_group": "I4/mmm", "share_of_atoms": 0.5, "formation_energy_eV_per_atom": -0.966, "structure_is_from": "the Materials Project"}, {"formula": "TbRhGe2", "space_group": "Immm", "share_of_atoms": 0.4, "formation_energy_eV_per_atom": -0.908, "structure_is_by_analogy": true}, {"formula": "Ge", "share_of_atoms": 0.1}], "energy_above_that_mixture_meV_per_atom": -6}, "structure": {"cell": {"a": 10.049, "b": 11.871, "c": 5.943}, "sites": [["Tb", "8j", 0.229, 0.3657, 0], ["Rh", "4a", 0, 0, 0.25], ["Rh", "8j", 0.1068, 0.642, 0], ["Ge", "4b", 0.5, 0, 0.25], ["Ge", "8g", 0, 0.2206, 0.25], ["Ge", "8j", 0.1629, 0.0981, 0]], "relaxed_in": "r²SCAN", "before_relaxation": {"source": "a calculated one from the Materials Project", "space_group": "C2/c", "cell": {"a": 11.59, "b": 12.109, "c": 5.956, "beta": 119.06}, "sites": [["Tb", "8f", 0.229, 0.1362, 0.2329], ["Rh", "4e", 0, 0.5016, 0.25], ["Rh", "8f", 0.1026, 0.1423, 0.617], ["Ge", "4e", 0, 0.0072, 0.25], ["Ge", "4e", 0, 0.2777, 0.25], ["Ge", "4e", 0, 0.7131, 0.25], ["Ge", "8f", 0.1664, 0.4036, 0.1665]]}}, "notes_on_the_results": {"notes": ["The crystal's relaxation began in space group C2/c with 20 atoms in the primitive cell, and ended within 0.03 Å of the higher symmetry of space group Ibam.", "Another structure of this formula, one from the Materials Project in space group C2/c, lies 1 meV per atom above the crystal, which counts as a tie, and has nearly the same volume.", "The relaxed crystal is itself among the listed phases, one built by analogy with a form of Tb₂Ir₃Ge₅.", "The magnetic order is undecided, since the lowest states are too close to rank with confidence. DFT often gives a metal weak moments, outside its 4f shells, that the real one lacks, so this one's may not be real. In the real crystal, ordered 4f spins can induce such weak moments, and set their order."]}, "run_times": {"relaxation_and_ground_state": ["The learned potential PET-OMat, first guess at the structure, which DFT may not use (20 atoms): 7 s on 4 vCPUs (AMD EPYC).", "Our DFT code, r²SCAN single point (20 atoms, 32 k-points, spin-polarised): 44 s on 4 vCPUs (Intel Xeon).", "Our DFT code, r²SCAN single point, 10 runs (light settings): from 11 s (20 atoms, 90 k-points) to 3.2 min (40 atoms, 48 k-points, spin-polarised) on 16 vCPUs, summing to 8.4 min.", "Our DFT code, r²SCAN relaxation, 4 runs (20 atoms): from 47 s (120 k-points, 8 steps) to 3.0 min (288 k-points, spin-polarised, 6 steps) on 16 vCPUs (Intel Xeon), summing to 8.1 min.", "Our DFT code, r²SCAN single point with band energies (20 atoms, 288 k-points, bands at 188 k-points, spin-polarised): 2.5 min on 16 vCPUs (Intel Xeon).", "Together these used 5.1 vCPU-hours."]}}